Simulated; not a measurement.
{"formula": "Ti2MoAu", "space_group": "P4/mmm", "property": "relaxed structure and formation energy", "method": {"name": "r²SCAN", "program": "our DFT code", "known_error": "On alloys and other crystals with few anions or none in our tests, it missed measured formation enthalpies by 0.05 eV per atom and volumes by 1.5% on average. Its competing phases and elements may have used one too. Put on one zero, their energies agreed within 0.13 meV per atom in nine of ten, but about one magnetic run in fifty ended in another state."}, "notes": ["A learned potential took the relaxation's first steps, and DFT finished it. No distortion of lower symmetry was looked for, except any that an order of spins or orbitals brings, so the crystal may be unstable against one.", "The values with spin–orbit coupling rest on a further run, with no atom moved. All the others leave it out. In our tests on six compounds, our DFT code and VASP differed by 0.01 eV per atom on average in the coupling's effect on the formation energy.", "The hull is built from a list of measured and predicted phases of these elements, in the same method. Most of those were relaxed by a learned potential and then loosely by DFT, which in a few left the potential's cell as it was.", "In our tests the cohesive energies of 22 transition metals missed by 0.4 eV per atom on average, and a compound carries its elements' errors in proportion.", "The states at the Fermi level are averaged over about 0.1 eV.", "The formation energy is relative to ω-Ti (lower in r²SCAN than its usual form), bcc Mo and fcc Au.", "Our list of phases has no other structure of this formula, so none was compared."], "values": {"formation_energy_eV_per_atom": -0.371, "energy_above_hull_meV_per_atom": 0, "cohesive_energy_eV_per_atom": 4.98, "band_gap_eV": 0.0, "states_at_fermi_level_per_eV_per_atom": 0.79, "unenhanced_sommerfeld_coefficient_mJ_per_K2_per_mol_of_atoms": 1.86, "density_g_per_cm3": 9.94, "volume_Å3_per_atom": 16.24, "magnetic_order": "none", "formation_energy_with_spin_orbit_eV_per_atom": -0.393, "band_gap_with_spin_orbit_eV": 0.0, "states_at_fermi_level_with_spin_orbit_per_eV_per_atom": 0.79, "dimensions_of_bonding": 3, "is_polar": false, "nearest_neighbours_Å": {"Ti–Mo": 2.7, "Ti–Au": 2.83}, "neighbours": {"Ti": "4 Mo at 2.70 Å, 4 Au at 2.83 Å and 6 Ti (1 at 2.88, 4 at 3.23 and 1 at 3.35 Å)", "Mo": "8 Ti at 2.70 Å, 2 Au at 3.12 Å and 4 Mo at 3.23 Å", "Au": "8 Ti at 2.83 Å, 2 Mo at 3.12 Å and 4 Au at 3.23 Å"}, "lowest_mixture_of_other_formulas": [{"formula": "Ti3Au", "space_group": "Pm-3n", "share_of_atoms": 0.375, "formation_energy_eV_per_atom": -0.387, "structure_is_from": "the Materials Project"}, {"formula": "TiAu", "space_group": "Pmma", "share_of_atoms": 0.312, "formation_energy_eV_per_atom": -0.478, "structure_is_from": "the Materials Project"}, {"formula": "TiMo4", "space_group": "R-3m", "share_of_atoms": 0.312, "formation_energy_eV_per_atom": -0.137, "structure_is_from": "OQMD"}], "energy_above_that_mixture_meV_per_atom": -34}, "structure": {"cell": {"a": 3.228, "c": 6.231}, "sites": [["Ti", "2g", 0, 0, 0.2314], ["Mo", "1c", 0.5, 0.5, 0], ["Au", "1d", 0.5, 0.5, 0.5]], "relaxed_in": "r²SCAN", "before_relaxation": {"source": "a calculated one from the Open Quantum Materials Database", "space_group": "P4/mmm", "cell": {"a": 3.235, "c": 6.23}, "sites": [["Ti", "2g", 0, 0, 0.2307], ["Mo", "1c", 0.5, 0.5, 0], ["Au", "1d", 0.5, 0.5, 0.5]]}}, "notes_on_the_results": {"notes": ["The relaxed crystal is itself among the listed phases, one from OQMD.", "No lower state came from starting with parallel or opposed spins."]}, "run_times": {"relaxation_and_ground_state": ["The learned potential PET-MAD, first guess at the structure, which DFT may not use (4 atoms): 12 s on 4 vCPUs (Intel Xeon).", "Our DFT code, r²SCAN single point, 11 runs: from 3 s (4 atoms, 486 k-points, light settings) to 12 s (8 atoms, 256 k-points, spin-polarised, light settings) on 4 vCPUs, summing to 72 s.", "Our DFT code, r²SCAN relaxation, 2 runs (4 atoms): 7 s (576 k-points, 4 steps) and 26 s (3,150 k-points, 6 steps) on 4 vCPUs (Intel Xeon Platinum 8375C).", "Our DFT code, r²SCAN single point with band energies (4 atoms, 648 k-points, bands at 306 k-points): 8 s on 4 vCPUs (Intel Xeon 6975P-C).", "Our DFT code, r²SCAN single point with density of states (4 atoms, 2,250 k-points): 6 s on 4 vCPUs (AMD EPYC 9R45).", "Our DFT code, r²SCAN+SOC single point with density of states (4 atoms, 2,250 k-points): 68 s on 4 vCPUs (Intel Xeon Platinum 8488C).", "Together these used 13 vCPU-minutes."]}}